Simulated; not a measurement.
{"formula": "Y2FeCo", "space_group": "Amm2", "property": "magnetic ground state among collinear orders", "method": {"name": "r²SCAN", "program": "dft", "known_error": "On metals of V to Ni other than oxides and halides in our tests, it told rightly whether a magnet has a net moment or is an antiferromagnet in 82 of 96, made strong magnets' net moments 14% too large on average, and gave moments to 13 of 22 that have no magnetic order. Its competing phases and elements may have used any of our builds. Put on one zero, their energies agreed within 0.13 meV per atom in nine of ten, but about one magnetic run in fifty ended in another state."}, "notes": ["The moments are spins alone, and a site's is that within a sphere whose radius is about 0.4 of its atom's shortest bond.", "A label such as Y1 counts that element's sites, in the structure's order.", "r²SCAN puts the magnetic metals Cr, Fe and Co too low in energy beside many of their compounds, so one that has been made can seem unstable, most of all where that element is among its competing phases.", "Plain r²SCAN's moments in the antiferromagnetic metals that we tested were about right where the measured ones are large, but 1 to 2 μB too high where those are about 2 μB or less. Plain r²SCAN also gives moments, small or large, to many metals that have no magnetic order."], "caution": "Some of these results are doubtful; see the notes after them.", "structure": {"cell": {"a": 3.738, "b": 4.311, "c": 10.604}, "sites": [["Y", "2a", 0, 0, 0], ["Y", "2b", 0.5, 0, 0.2857], ["Fe", "2a", 0, 0, 0.6995], ["Co", "2b", 0.5, 0, 0.5773]], "relaxed_in": "r²SCAN", "starting_structure": "a calculated one from the Alexandria database"}, "values": {"magnetic_order": "antiferromagnetic", "kind_of_order_is_decided_in_this_method": true, "net_moment_μB_per_formula_unit": 0.0, "site_moments_μB": {"Y1": [0.08, -0.08], "Y2": [0.06, -0.06], "Fe": [2.58, -2.58], "Co": [1.46, -1.46]}, "list_of_orders": [{"order": "the ground state's order (spins opposed in none of the Co–Fe pairs at 2.26 Å, all of the Fe–Fe pairs at 4.28 Å, half of the Co–Fe pairs at 4.97 Å and half of the Fe–Fe pairs at 5.78 Å)", "energy_meV_per_magnetic_atom": -39}, {"order": "spins opposed in none of the Co–Fe pairs at 2.26 Å, none of the Fe–Fe pairs at 4.28 Å, all of the Co–Fe pairs at 4.97 Å and all of the Fe–Fe pairs at 5.78 Å", "energy_meV_per_magnetic_atom": -38}, {"order": "parallel spins", "energy_meV_per_magnetic_atom": 0}]}, "ground_state": {"method": "r²SCAN", "program": "dft", "energy_above_hull_meV_per_atom": 119}, "notes_on_the_results": {"notes": ["By their coarse meshes of k-points, the list's energies can be several meV off.", "Another structure of this formula, one from Alexandria in space group R3m, lies 29 meV per atom below the crystal.", "Spins are parallel out to 3.74 Å, and opposed in all of the Co–Co pairs at 4.31 Å and in all of the Fe–Fe pairs at 4.31 Å. The spins form alternating (011) layers, 4.0 Å apart.", "This is the lowest state found from 11 collinear starts. The list's distances and energies, per Fe or Co atom, are from rougher runs with fewer k-points, on the structure relaxed from parallel spins. With the two compared states relaxed and with the full k-points, this state lies 44 meV per Fe or Co atom below parallel spins. The list leaves out further states, from +119 up.", "In its magnetic order, a distortion strains the crystal by up to 0.5%, which is averaged out in the structure that is given."]}}